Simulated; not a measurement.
{"formula": "Ag2CdGeS4", "space_group": "Pmn2_1", "property": "point defect", "of": {"defect": "Ge on Cd's site"}, "method": {"name": "HSE06 supercell at one k-point, with the atoms held where r²SCAN left them after a search in PBEsol, and corrected for its size", "program": "VASP 6.6.1, with our DFT code for the band gap and the permittivities, and pydefect 0.10.1 for the correction", "known_error": "This sort of defect wasn't checked systematically, but donors' levels deeper than 0.1 eV were 0.3 eV from measured ones on average, and anion vacancies' 0.5 eV."}, "notes": ["Charges from +2 to 0 were calculated, in a supercell of 48 atoms whose images lie 9.7 Å apart. There, at one mean-value k-point, away from Γ, VASP relaxed eight defect structures with PBEsol, and then, with r²SCAN, the best at each charge that the defect held. A relaxation stops, often at its first step in the second functional, once it is predicted to gain under 4 meV more in the first or 8 meV in the second, and that gain is counted. One that runs out of steps may have up to 50 meV left. The size correction (after Kumagai and Oba) uses a static permittivity of 8.6 to 9.6 by axis.", "The remaining notes are on the crystal's structure and ground state.", "r²SCAN puts Cu's and Ag's filled d levels too high, so such a compound's gap is typically 0.6 to 1.1 eV too narrow, and can close."], "caution": "Some of these results are doubtful; see the notes after them.", "structure": {"cell": {"a": 7.79, "b": 7.096, "c": 6.656}, "sites": [["Ag", "4b", 0.242, 0.1725, 0], ["Cd", "2a", 0, 0.3583, 0.4812], ["Ge", "2a", 0, 0.6734, 0.9847], ["S", "2a", 0, 0.3809, 0.8657], ["S", "2a", 0, 0.68, 0.319], ["S", "4b", 0.2317, 0.8308, 0.8778]], "relaxed_in": "r²SCAN", "starting_structure": "a calculated one from the Materials Project"}, "values": {"host_band_gap_eV": 1.76, "stable_charges": [2, 0], "further_charges_may_be_stable": true, "transition_levels": [{"charges": "+2/0", "above_valence_band_eV": 0.6, "below_conduction_band_eV": 1.16}]}, "ground_state": {"method": "r²SCAN", "program": "our DFT code", "energy_above_hull_meV_per_atom": 0, "magnetic_order": "none"}, "notes_on_the_results": {"notes": ["VASP then ran HSE06 on three of the defect's structures and on the perfect cell, with the atoms held. Those are the states that were stable in r²SCAN or might become so, and the hybrid hasn't tested any other charge. The valence-band top is the perfect cell's highest level, moved by r²SCAN's step from its k-point to the true top, and the gap of 1.8 eV is HSE06's by our DFT code.", "As the Fermi level rises through the gap, the defect's charge goes from +2 to 0. (+2/0) lies 0.60 eV above the valence-band top and 1.16 eV below the conduction-band bottom. It takes more than one electron at once, but there the charge +1 lies 0.06 eV higher, so near that a negative U isn't shown. No negative state was found to be stable in the gap.", "Counting from the valence-band top, the study from r²SCAN's energies, in the same gap, has (+2/0) at 0.58 eV.", "At a charge of +2, it has 4 S at 2.26 to 2.32 Å, where Cd had 4 S at 2.52 to 2.58 Å. At a charge of 0, it has 4 S at 2.52 to 2.70 Å, where Cd had 4 S at 2.52 to 2.58 Å.", "No run was made at a negative charge, since the search stops where PBEsol shows no level of the defect's own for more electrons, so such a state isn't ruled out.", "Places off the site weren't searched at a charge of +2, and so small an ion may lie lower at one. Only the nearest neighbours are listed, so longer bonds may be left out.", "Another form of this crystal is 3 meV per atom lower, so this one may be unstable to a distortion that this supercell can't hold."]}, "run_times": {"this_property": ["Our DFT code, r²SCAN single point (16 atoms, 36 k-points): 12 s on 4 vCPUs (AMD EPYC).", "Our DFT code, HSE06 single point (16 atoms, 54 k-points): 1.9 min on 16 vCPUs (AMD EPYC).", "Our DFT code, r²SCAN single point with band energies (16 atoms, 54 k-points, bands at 4 k-points): 22 s on 4 vCPUs (AMD EPYC).", "Our DFT code, r²SCAN DFPT Γ-point phonons, permittivity and Born charges with their ground state (16 atoms, 72 k-points, 294-point k-mesh for the density and further k-points of its own for the field's response): 6.5 min on 16 vCPUs (Intel Xeon).", "pydefect, finite-size charge corrections, 8 runs: 2 s each on 4 vCPUs, summing to 16 s.", "Its runs, timed or not, include those on the perfect crystal, and the semilocal search for the defect's structures."]}}